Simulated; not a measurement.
{"formula": "C24H28LiN8PrS4", "space_group": "I-4", "property": "Bader charges", "method": {"name": "r²SCAN+rVV10, with Bader's analysis of the density", "program": "our DFT code", "known_error": "In our tests on ten compounds of lanthanides with 4f in the core, our DFT code's charge on the lanthanide was 0.03 to 0.08 e higher than VASP's, and no other element's differed by more."}, "notes": ["Sites are numbered by element in the order of the structure's list, and are given only where an element's atoms differ by 0.05 e or more.", "A Bader charge is not an oxidation state: in a salt it's usually smaller, and in an alloy it also counts how the atoms share the space.", "Our own script averages the atoms' charges, and gives any maximum of the density on a bond between two like atoms of a non-metal or metalloid to those atoms.", "The remaining notes are on the crystal's structure and ground state.", "Pr is calculated as trivalent, with its 4f electrons held in the core, so their moment and levels are left out. Its PAW file is pslibrary's, regenerated with an added f projector that was set by agreement with VASP.", "The gap in r²SCAN+rVV10 is usually too narrow, but the 4f levels that are left out, above all Pr's and Tb's, can really lie inside a wide gap, and make the real one narrower still."], "caution": "The crystal's structure or ground state is in some doubt; see the notes after the results.", "structure": {"cell": {"a": 10.657, "c": 12.724}, "sites": [["Li", "2a", 0, 0, 0], ["Pr", "2c", 0, 0.5, 0.25], ["C", "8g", 0.0277, 0.1509, 0.7981], ["C", "8g", 0.063, 0.1599, 0.6932], ["C", "8g", 0.1006, 0.8092, 0.8298], ["C", "8g", 0.0824, 0.7746, 0.1595], ["C", "8g", 0.1113, 0.78, 0.4477], ["C", "8g", 0.1176, 0.8189, 0.3356], ["N", "8g", 0.0815, 0.7369, 0.2616], ["N", "8g", 0.1064, 0.1071, 0.872], ["H", "8g", -0.0024, 0.1941, 0.635], ["H", "8g", 0.0241, 0.729, 0.4624], ["H", "8g", 0.1292, 0.849, 0.9047], ["H", "8g", 0.1017, 0.7073, 0.8398], ["H", "8g", 0.1669, 0.1689, 0.2308], ["H", "8g", 0.1187, 0.8617, 0.4988], ["H", "8g", 0.1878, 0.7156, 0.467], ["S", "8g", 0.0467, 0.6604, 0.0687]], "relaxed_in": "r²SCAN+rVV10", "starting_structure": "a measured one from the Crystallography Open Database"}, "values": {"mean_charges_e": {"Li": 0.92, "Pr": 2.08, "C": 0.31, "N": -1.33, "H": 0.05, "S": -0.28}, "charges_of_unlike_sites_e": {"C1": 0.55, "C2": -0.02, "C3": -0.02, "C4": 0.83, "C5": -0.04, "C6": 0.55, "H1": 0.06, "H2": 0.06, "H3": 0.04, "H4": 0.06, "H5": 0.03, "H6": 0.02, "H7": 0.08}, "mean_basin_volumes_Å3": {"Li": 3.9, "Pr": 18.9, "C": 9.1, "N": 14.9, "H": 6.4, "S": 30.2}}, "ground_state": {"method": "r²SCAN+rVV10", "program": "our DFT code", "energy_above_hull_meV_per_atom": 163, "magnetic_order_without_4f_moments": "none"}, "notes_on_the_results": {"notes": ["The basins leave out 9% of the cell, where the density is under 0.001 electrons per bohr³.", "The remaining notes are on the crystal's structure and ground state.", "The crystal's relaxation moved far from the starting structure.", "Its volume ends 12% smaller and its cell's c ends 8% shorter than in the measured structure from which it began, which is beyond the usual error."]}, "run_times": {"this_property": ["Our DFT code, r²SCAN+rVV10 single point with Bader charges (66 atoms, 4×4×4 k-mesh): 40 s on 16 vCPUs (AMD EPYC)."]}}